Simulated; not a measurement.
{"formula": "LaSbS2Br2", "space_group": "P2_1/c", "property": "point defect", "of": {"defect": "Mg on La's site", "site": ["La", "4e", 0.3775, 0.6239, 0.256]}, "method": {"name": "DD-RSH-CAM supercell at one k-point, with the atoms held where r²SCAN+rVV10 left them after a search in PBEsol, and corrected for its size", "program": "VASP 6.6.1, with our DFT code for the band gap and the permittivities, and pydefect 0.10.1 for the correction", "known_error": "Four deep acceptors' levels were 0.4 to 1.2 eV deeper than measured."}, "notes": ["This Mg has no valence electron left to give once the defect's charge is −1, so at +1 the further holes are on the host's atoms. Only the nearest neighbours are listed, so longer bonds may be left out.", "The remaining notes are on the crystal's structure and ground state.", "The gap in r²SCAN+rVV10 is typically 20 to 30% too narrow, by our tests."], "caution": "Some of these results are doubtful; see the notes after them.", "values": {"host_band_gap_eV": 3.49, "stable_charges": [1, -1], "transition_levels": [{"charges": "+1/-1", "above_valence_band_eV": 0.87, "below_conduction_band_eV": 2.62}]}, "structure": {"cell": {"a": 8.796, "b": 9.226, "c": 17.235, "beta": 104.43}, "sites": [["La", "4e", 0.1125, 0.1307, 0.2354], ["La", "4e", 0.3775, 0.6239, 0.256], ["Sb", "4e", 0.2277, 0.6584, 0.9462], ["Sb", "4e", 0.2328, 0.0464, 0.9569], ["S", "4e", 0.0287, 0.6498, 0.4492], ["S", "4e", 0.1613, 0.6699, 0.8017], ["S", "4e", 0.1644, 0.0703, 0.8121], ["S", "4e", 0.4262, 0.6481, 0.4483], ["Br", "4e", 0.0532, 0.617, 0.1261], ["Br", "4e", 0.3375, 0.5668, 0.6573], ["Br", "4e", 0.3419, 0.1801, 0.6647], ["Br", "4e", 0.4223, 0.1208, 0.3685]], "relaxed_in": "r²SCAN+rVV10", "starting_structure": "a measured one from the Crystallography Open Database"}, "ground_state": {"method": "r²SCAN+rVV10", "program": "our DFT code", "energy_above_hull_meV_per_atom": 0, "magnetic_order": "none"}, "notes_on_the_results": {"notes": ["Charges from +1 to −1 were calculated, in a supercell of 96 atoms whose images lie 12.7 Å apart. There, at one mean-value k-point, away from Γ, VASP relaxed ten defect structures with PBEsol, and then, with r²SCAN+rVV10, the best at each charge that the defect held. A relaxation stops, often at its first step in the second functional, once it is predicted to gain under 4 meV more in the first or 8 meV in the second, and that gain is counted. One that runs out of steps may have up to 50 meV left. The size correction (after Kumagai and Oba) uses a static permittivity of 9.7 to 13.4 by axis. Of two sites it is on the one that is lowest at a charge of −1, by 0.41 eV in PBEsol. Its other charges were started only there, and on another site its levels may differ.", "VASP then ran DD-RSH-CAM on three of the defect's structures and on the perfect cell, with the atoms held. Those are the states that were stable in r²SCAN or might become so, and the hybrid hasn't tested any other charge. The valence-band top is the perfect cell's highest level, moved by r²SCAN's step from its k-point to the true top, and the gap of 3.5 eV is DD-RSH-CAM's by our DFT code. These values leave out spin–orbit coupling, which narrows the ground state's gap by 0.07 eV. DD-RSH-CAM's share of exact exchange falls from 100% at short range to 18% at long range, which is the inverse of the crystal's electronic permittivity, and is half way between at 0.4 Å.", "As the Fermi level rises through the gap, the defect's charge goes from +1 to −1. (+1/−1) lies 0.87 eV above the valence-band top and 2.62 eV below the conduction-band bottom. It takes more than one electron at once (negative U), and there the charge 0 lies 0.40 eV higher.", "Counting from the valence-band top, the study from r²SCAN+rVV10's energies, in HSE06's gap of 3.0 eV, has (+1/−1) at 0.61 eV. That puts (+1/−1) 2.38 eV below HSE06's conduction-band bottom.", "At a charge of −1, it has 3 S at 2.54 to 2.59 Å and 2 Br at 2.65 to 2.73 Å, where La had 3 S at 2.93 to 3.24 Å and 6 Br at 3.09 to 3.30 Å (of which 4 Br are now 3.86 to 4.37 Å away), and lies 1.1 Å off the site. At a charge of +1, it has 3 S at 2.52 to 2.57 Å and 2 Br at 2.63 to 2.73 Å, where La had 3 S at 2.93 to 3.24 Å and 6 Br at 3.09 to 3.30 Å (of which 4 Br are now 3.98 to 4.53 Å away), and lies 1.1 Å off the site, and two S have formed a bond of 2.10 Å.", "At a charge of +1, DD-RSH-CAM leaves a force of 0.9 eV/Å, net of any in the perfect cell, on an atom, so that state might gain up to some tenths of an eV by relaxing.", "Not every starting structure settled in the search for a distortion that traps a hole at a charge of −1, so a lower state at a charge of 0 may have been missed."]}, "run_times": {"this_property": ["Our DFT code, r²SCAN DFPT permittivity and Born charges with their ground state (48 atoms, 12 k-points, further k-points of its own for the field's response): 2.5 min on 16 vCPUs (AMD EPYC).", "Our DFT code, RPA@r²SCAN dielectric matrix at one q-point with its ground state (48 atoms, 1 k-point, 5,650 empty bands, 100 eV screening cutoff): 18 min on 16 vCPUs (AMD EPYC).", "Our DFT code, DD-RSH-CAM single point (48 atoms, 4 k-points): 3.5 min on 32 vCPUs (AMD EPYC).", "Our DFT code, DD-RSH-CAM's screened stand-in single point with band energies (48 atoms, 4 k-points, bands at 3 k-points): 17 min on 32 vCPUs (Intel Xeon).", "Our DFT code, r²SCAN single point, 2 runs (48 atoms): 24 s (36 k-points) and 37 s (12 k-points) on 16 vCPUs.", "Our DFT code, r²SCAN single point with band energies, 2 runs (48 atoms, 12 k-points): 36 s (bands at 38 k-points) and 37 s (bands at 37 k-points) on 16 vCPUs (AMD EPYC).", "Our DFT code, HSE06 single point with band energies (48 atoms, 4 k-points, bands at 3 k-points): 15 min on 32 vCPUs (Intel Xeon).", "Our DFT code, r²SCAN single point with band energies (48 atoms, 16 k-points, bands at 4 k-points): 39 s on 16 vCPUs (Intel Xeon).", "Our DFT code, r²SCAN DFPT Γ-point phonons, permittivity and Born charges with their ground state (48 atoms, 12 k-points, further k-points of its own for the field's response): 15 min on 16 vCPUs (Intel Xeon).", "pydefect, finite-size charge corrections, 23 runs: 2 to 5 s each on 4 vCPUs, summing to 67 s.", "Its runs, timed or not, include those on the perfect crystal, and the semilocal search for the defect's structures."]}}